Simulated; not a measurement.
{"formula": "ZnGa2Se4", "space_group": "P-42m", "property": "point defect", "of": {"defect": "interstitial Se"}, "method": {"name": "HSE06 supercell at one k-point, with the atoms held where r²SCAN left them after a search in PBEsol, and corrected for its size", "program": "VASP 6.6.1, with our DFT code for the band gap and the permittivities, and pydefect 0.10.1 for the correction"}, "notes": ["Charges from +4 to −2 were calculated, in a supercell of 56 atoms whose images lie 11.3 Å apart. There, at one mean-value k-point, away from Γ, VASP relaxed 23 defect structures with PBEsol, and then, with r²SCAN, the best at each charge that the defect held. A relaxation stops, often at its first step in the second functional, once it is predicted to gain under 4 meV more in the first or 8 meV in the second, and that gain is counted. One that runs out of steps may have up to 50 meV left. The size correction (after Kumagai and Oba) uses a static permittivity of 9.9 to 10.2 by axis.", "Only its likeliest places were calculated, so a lower one may have been missed. Only the nearest neighbours are listed, so longer bonds may be left out.", "The remaining notes are on the crystal's structure and ground state.", "The gap in r²SCAN is typically 20 to 30% too narrow, by our tests."], "caution": "The crystal's structure or ground state is in some doubt; see the notes after the results.", "structure": {"cell": {"a": 5.463, "c": 5.635}, "sites": [["Zn", "1a", 0, 0, 0], ["Ga", "2f", 0.5, 0, 0.5], ["Se", "4n", 0.2659, 0.2659, 0.2394]], "relaxed_in": "r²SCAN", "starting_structure": "a calculated one from the Alexandria database"}, "values": {"host_band_gap_eV": 2.17, "stable_charges": [2, 0], "transition_levels": [{"charges": "+2/0", "above_valence_band_eV": 0.61, "below_conduction_band_eV": 1.56}]}, "ground_state": {"method": "r²SCAN", "program": "our DFT code", "energy_above_hull_meV_per_atom": 9, "magnetic_order": "none"}, "notes_on_the_results": {"notes": ["VASP then ran HSE06 on four of the defect's structures and on the perfect cell, with the atoms held. Those are the states that were stable in r²SCAN or might become so, and the hybrid hasn't tested any other charge. The valence-band top is the perfect cell's highest level, moved by r²SCAN's step from its k-point to the true top, and the gap of 2.2 eV is HSE06's by our DFT code.", "As the Fermi level rises through the gap, the defect's charge goes from +2 to 0. (+2/0) lies 0.61 eV above the valence-band top and 1.56 eV below the conduction-band bottom. It takes more than one electron at once (negative U), and there the charge +1 lies 0.17 eV higher. No negative state was found to be stable in the gap.", "Counting from the valence-band top, the study from r²SCAN's energies, in the same gap, has (+2/0) at 0.57 eV.", "At a charge of 0, it has 1 Ga at 2.33 Å, 1 Se at 2.34 Å and 1 Zn at 2.64 Å, and one Se atom has moved 1.2 Å away from it. At a charge of +2, it has 3 Se at 2.46 to 2.68 Å.", "The remaining notes are on the crystal's structure and ground state.", "The crystal lies 9 meV per atom above another structure of this formula, one from the Materials Project in space group I-4."], "on_the_method": {"known_error": "This sort of defect wasn't checked systematically, but donors' levels deeper than 0.1 eV were 0.3 eV from measured ones on average, and anion vacancies' 0.5 eV."}}, "run_times": {"this_property": ["Our DFT code, r²SCAN single point (7 atoms, 54 k-points): 7 s on 4 vCPUs (Intel Xeon).", "Our DFT code, HSE06 single point with band energies, 2 runs (7 atoms, 54 k-points, bands at 1 k-point): 20 to 42 s each on 16 vCPUs.", "Our DFT code, r²SCAN single point with band energies (7 atoms, 108 k-points, bands at 4 k-points): 8 s on 4 vCPUs (Intel Xeon).", "Our DFT code, r²SCAN DFPT Γ-point phonons, permittivity and Born charges with their ground state (7 atoms, 5×5×5 k-mesh, further k-points of its own for the field's response): 29 s on 16 vCPUs (AMD EPYC).", "pydefect, finite-size charge corrections, 27 runs: 2 to 3 s each on 4 vCPUs, summing to 58 s.", "Its runs, timed or not, include those on the perfect crystal, and the semilocal search for the defect's structures."]}}